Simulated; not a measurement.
{"formula": "Ru2Si", "space_group": "Pnma", "property": "dilute substitutional solute", "of": {"solute": "P"}, "method": {"name": "r²SCAN supercell, relaxed in a fixed cell and corrected for its strain", "program": "dft", "known_error": "In pure non-magnetic metals, plain r²SCAN missed 22 measured heats of solution by 0.13 eV on average and up to 0.5, 32 changes of volume by 0.6 Å³ and up to 3.8, with transition metals' the worst, and 18 bindings with a vacancy by 0.07 eV and up to 0.2, and all three heats at saturation were 0.3 to 0.7 eV too high; no compound was checked."}, "notes": ["One atom of P took the place of one of Si or Ru in a supercell of 72 atoms that repeats every 9.9 Å, and the atoms were relaxed in the fixed cell. Each of three unlike sites was calculated.", "An element's sites are numbered in the order in which the structure lists them."], "structure": {"cell": {"a": 5.262, "b": 4.004, "c": 7.395}, "sites": [["Ru", "4c", 0.0142, 0.25, 0.2124], ["Ru", "4c", 0.1671, 0.25, 0.5651], ["Si", "4c", 0.2001, 0.25, 0.9022]], "relaxed_in": "r²SCAN", "starting_structure": "a calculated one from the Materials Project"}, "values": {"replaces": "Si", "heat_of_solution_from_its_element_eV": -1.34, "chemical_potential_of_the_replaced_atom_for_that_heat_from_its_element_eV": -1.32, "heat_of_solution_at_saturation_eV": 0.05, "change_of_volume_Å3_per_solute_atom": -0.6}, "ground_state": {"method": "r²SCAN", "program": "dft", "energy_above_hull_meV_per_atom": 39, "magnetic_order": "none"}, "notes_on_the_results": {"notes": ["Its heat of solution on Si is −1.34 eV, counted from black P (space group Cmce; measured enthalpies usually start from red P or else from white P, which lies higher), so dissolving it gives off heat. By these energies the host lies above a mixture of other phases, and so can't grow in equilibrium. The conditions that those would set stand in for its growth, with a chemical potential, counted from the element at 0 K, of −1.32 eV for Si. The heat would be 0.96 eV on Ru1 and 0.97 eV on Ru2. At saturation the heat on Si is 0.05 eV, with chemical potentials, counted from the elements at 0 K, of −1.39 eV for P and −1.32 eV for Si, in equilibrium with elemental Ru, solid RuSi from the Materials Project and solid Ru₃P₂ from Alexandria. That heat depends on how stable solid Ru₃P₂ really is, for which only a predicted structure was used. The higher the heat at saturation, the less dissolves. The host lies 39 meV per atom above its competing phases of other formulas, and is taken as level with them for the chemical potentials, which is a convention: setting them by the host and some of those phases could move a heat by many times that much.", "With the P on Si, relaxing moves the nearest atoms: 10 Ru by between 0.06 Å inwards and 0.05 Å outwards. The P ends 0.06 Å off the site, and as nearest neighbours has 10 Ru at 2.40 to 2.93 Å. By the cell's stress and the host's bulk modulus, each atom of P would shrink the crystal by 0.6 Å³, or 4% of a mean atom's volume. This state has no moments, and no run started with one on the solute.", "On Ru1 the P would change the volume by +2.0 Å³, and has 8 Ru at 2.36 to 3.14 Å and 6 Si at 2.67 to 3.02 Å. On Ru2 it would change the volume by +4.3 Å³, ends 0.71 Å off the site, and has 4 Ru at 2.32 to 2.39 Å and 3 Si at 2.47 to 2.54 Å.", "No site between the atoms was calculated. Each cell was relaxed again after the P had been pushed 0.3 Å off its place, so that no symmetry could hold it. That gained no more than 0.02 eV. A lower form may still have been missed. Zero-point motion and the entropy of vibrations are left out."]}, "run_times": {"this_property": ["Choice of a supercell: 2 s on 16 vCPUs (AMD EPYC).", "r²SCAN single point (12 atoms, 1,080 k-points): 53 s on 16 vCPUs (AMD EPYC).", "r²SCAN single point, 8 runs: from 41 s (12 atoms, 1,080 k-points) to 6.0 min (72 atoms, 180 k-points) on 16 vCPUs (AMD EPYC), summing to 24 min.", "r²SCAN relaxation in a fixed cell, 9 runs (72 atoms, 18 k-points): from 55 s (5 steps) to 2.3 min (10 steps) on 16 vCPUs (AMD EPYC), summing to 11 min.", "Together these used 9.6 vCPU-hours.", "Its runs, timed or not, include those on the perfect crystal, but not any shared ones behind its elements' energies and its competing phases."]}}